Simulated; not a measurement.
{"formula": "CaB6", "space_group": "Pm-3m", "property": "optical response and colour of a metal", "method": {"name": "r²SCAN", "program": "dft", "known_error": "In our tests on 21 metals, its reflectance near 633 nm missed the measured one by 4 percentage points in the median, but by 19 to 28 in copper, TiN and AuAl₂, and in an earlier test by 38 in VN."}, "notes": ["The spectrum is that of independent particles, without local fields or spin–orbit coupling. The free electrons' damping isn't calculated, but taken as 0.1 eV. The transitions between bands are smeared by 0.1 eV, and their lifetimes, which would smooth peaks and dips, are left out.", "A reflectance is a flat surface's at normal incidence, and the colour is that of its mirror reflection in daylight. They and ε are means over polarisations. The film is free-standing and has that mean ε, and the sunlight is AM1.5G. The sphere is far smaller than the wavelength, and a value for a range is a mean over photon energy."], "caution": "Some of these results are doubtful; see the notes after them.", "structure": {"cell": {"a": 4.137}, "sites": [["Ca", "1a", 0, 0, 0], ["B", "6f", 0.202, 0.5, 0.5]], "relaxed_in": "r²SCAN", "starting_structure": "a measured one from the Crystallography Open Database"}, "values": {"unscreened_plasma_energy_of_free_electrons_eV": null, "lowest_plasmon_eV": null, "interband_onset_eV": 2.49, "reflectance_percent": {"450 nm": 36, "550 nm": 30, "633 nm": 28, "650 nm": 27}, "permittivity_at_633_nm": {"ε1": 10, "ε2": 0.1}, "interband_ε2": {"0.5 eV": 0.0, "0.75 eV": 0.0, "1 eV": 0.01, "1.25 eV": 0.01, "1.5 eV": 0.02, "2 eV": 0.12, "3 eV": 7.0, "5 eV": 8.7}, "colour_CIELAB": {"L*": 62, "a*": -1, "b*": -7, "C*": 7}, "sunlight_absorbed_by_an_opaque_piece_percent": 72, "daylight_through_a_10_nm_film_percent": 71, "absorption_of_a_small_sphere_in_water_um2_per_um3": {"400 to 700 nm": 2.6, "700 to 1350 nm": 0.04}, "mean_interband_ε2_from_800_to_2500_nm": 0.01}, "measured": ["The measured band gap is 1.15 eV, at 20 to 30 K, by angle-resolved photoemission and x-ray spectra, on a single crystal, taken here to be of the form with space group Pm-3m (Denlinger et al., arXiv:cond-mat/0107429, 2001).", "A measured gap includes the effects of vibrations and of spin–orbit coupling, which usually narrow it, and an optical one is lower again by the exciton's binding. Where the gap is indirect, a value that isn't said to be direct or indirect may be the lowest direct gap."], "ground_state": {"method": "r²SCAN", "program": "dft", "energy_above_hull_meV_per_atom": 0, "magnetic_order": "none"}, "notes_on_the_results": {"notes": ["A gap has been measured in this crystal, though the bands that are used here have none. So it may really be no metal, and the results hold only for the calculated state.", "In this method it is a semimetal, whose few free carriers depend on how the Fermi level is smeared. Their plasma energy comes out about 0.7 eV, which is too rough to count as a value, and the plasmon gets none either.", "Up to 8 eV, the mean ε₂ of the transitions between bands has local peaks of 13 at 3.9 eV and 8.0 at 6.3 eV. It first reaches 1 at 2.49 eV.", "The absorption of a small sphere of it in water has no strong, clear peak between 0.5 and 5 eV, but rises to 35 μm² per μm³ by 5 eV. The sphere's plasmon needs ε₁ near −3.5 and a small ε₂.", "The remaining notes are on the crystal's structure and ground state.", "The ground state's bands, in r²SCAN, touch or overlap only slightly, and that functional can close a real gap."]}, "run_times": {"this_property": ["r²SCAN single point with independent-particle optics (7 atoms, 864 k-points, 30 empty bands): 45 s on 4 vCPUs (AMD EPYC)."]}}